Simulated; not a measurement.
{"formula": "ScMg3Pd12", "space_group": "P4/mmm", "property": "optical response and colour of a metal", "method": {"name": "r²SCAN", "program": "dft", "known_error": "In our tests on 21 metals, its reflectance near 633 nm missed the measured one by 4 percentage points in the median, but by 19 to 28 in copper, TiN and AuAl₂, and in an earlier test by 38 in VN."}, "notes": ["The spectrum is that of independent particles, without local fields or spin–orbit coupling. The free electrons' damping isn't calculated, but taken as 0.1 eV. The transitions between bands are smeared by 0.1 eV, and their lifetimes, which would smooth peaks and dips, are left out.", "A reflectance is a flat surface's at normal incidence, and the colour is that of its mirror reflection in daylight. They and ε are means over polarisations. The film is free-standing and has that mean ε, and the sunlight is AM1.5G. The sphere is far smaller than the wavelength, and a value for a range is a mean over photon energy. The dip is the lowest clear local minimum from 390 to 750 nm, and its place is only rough.", "The lowest plasmon is taken as the first energy at which ε₁ rises through zero with an ε₂ under 2, or under 5 if that zero is sharp."], "structure": {"cell": {"a": 3.951, "c": 15.708}, "sites": [["Sc", "1a", 0, 0, 0], ["Mg", "1b", 0, 0, 0.5], ["Mg", "2g", 0, 0, 0.2518], ["Pd", "1c", 0.5, 0.5, 0], ["Pd", "1d", 0.5, 0.5, 0.5], ["Pd", "2h", 0.5, 0.5, 0.2515], ["Pd", "4i", 0, 0.5, 0.1265], ["Pd", "4i", 0, 0.5, 0.3759]], "relaxed_in": "r²SCAN", "starting_structure": "a calculated one from the Alexandria database"}, "values": {"unscreened_plasma_energy_of_free_electrons_eV": 4.72, "least_unscreened_plasma_energy_over_polarisations_eV": 4.33, "polarisation_of_plasmon_and_onset": "across c", "lowest_plasmon_eV": null, "interband_onset_eV": null, "reflectance_percent": {"450 nm": 60, "550 nm": 56, "633 nm": 53, "650 nm": 52}, "permittivity_at_633_nm": {"ε1": 0.32, "ε2": 19}, "dip_in_reflectance": {"wavelength_nm": 670, "reflectance_percent": 52}, "interband_ε2": {"0.5 eV": 69, "0.75 eV": 39, "1 eV": 23, "1.25 eV": 17, "1.5 eV": 17, "2 eV": 19, "3 eV": 11, "5 eV": 5.2}, "colour_CIELAB": {"L*": 80, "a*": -2, "b*": -4, "C*": 4}, "sunlight_absorbed_by_an_opaque_piece_percent": 36, "daylight_through_a_10_nm_film_percent": 21, "width_of_hyperbolic_range_eV": 0.0, "absorption_of_a_small_sphere_in_water_um2_per_um3": {"400 to 700 nm": 16, "700 to 1350 nm": 6.6}, "mean_interband_ε2_from_800_to_2500_nm": 29}, "ground_state": {"method": "r²SCAN", "program": "dft", "energy_above_hull_meV_per_atom": 8, "magnetic_order": "none"}, "notes_on_the_results": {"notes": ["The free electrons' plasma energy is 4.72 eV (4.9 across c and 4.3 along c). The plasmon is given for light polarised across c, where the crystal conducts best. That polarisation's ε₁ first rises through zero at 1.88 eV, but with an ε₂ of 18 that is too damped to count as a plasmon. That polarisation has no plasmon up to 24 eV.", "Up to 8 eV, the mean ε₂ of the transitions between bands has a local peak of 21 at 2.3 eV. For light polarised across c, the ε₂ of the transitions between bands is already over 1 at 0.3 eV, the lowest energy that is looked at, so no onset is given.", "At 633 nm, depending on the polarisation, it reflects 52% across c and 55% along c, a contrast of 3 points.", "The absorption of a small sphere of it in water has no strong, clear peak between 0.5 and 5 eV, but rises to 103 μm² per μm³ by 5 eV. The sphere's plasmon needs ε₁ near −3.5 and a small ε₂.", "From 1.96 eV to 2.20 eV, ε₁ is negative for one polarisation and positive for another, and that is the widest of several such stretches. But to count as hyperbolic it has to be larger in size than ε₂ in both, and no such range is 0.05 eV wide. Within that stretch it comes nearest at 2.00 eV, where ε is 0.55 + 19i across c and −0.89 + 21i along c."]}, "run_times": {"this_property": ["r²SCAN single point with independent-particle optics (16 atoms, 256 k-points, 128-point k-mesh for the optics, 272 bands, k·p interpolation between the k-points): 3.4 min on 4 vCPUs (AMD EPYC)."]}}